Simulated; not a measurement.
{"formula": "Ca3AlP3", "space_group": "Pnma", "property": "point defect", "of": {"defect": "Nd on Ca's site", "site": ["Ca", "4c", 0.0716, 0.25, 0.1043]}, "method": {"name": "HSE06 supercell at one k-point, with the atoms held where r²SCAN left them after a search in PBEsol, and corrected for its size, with the 4f electrons of Nd held in the core, as many as Nd³⁺ has", "program": "VASP 6.6.1, with our DFT code for the band gap and the permittivities, and pydefect 0.10.1 for the correction", "known_error": "This sort of defect wasn't checked systematically, but donors' levels deeper than 0.1 eV were 0.3 eV from measured ones on average, and anion vacancies' 0.5 eV; any level at which the 4f shell of Nd gains or loses an electron is missing, and so is any charge that needs one."}, "notes": ["Charges from +1 to −1 were calculated, in a supercell of 84 atoms whose images lie 12.0 Å apart. There, at one mean-value k-point, away from Γ, VASP relaxed twelve defect structures with PBEsol, and then, with r²SCAN, the best at each charge that the defect held. A relaxation stops, often at its first step in the second functional, once it is predicted to gain under 4 meV more in the first or 8 meV in the second, and that gain is counted. One that runs out of steps may have up to 50 meV left. The size correction (after Kumagai and Oba) uses a static permittivity of 15.0 to 16.9 by axis. Of three sites it is on the one that is lowest at a charge of +1, by 0.22 and 0.25 eV in PBEsol. Its other charges were started only there, and on another site its levels may differ.", "Only the nearest neighbours are listed, so longer bonds may be left out.", "A shallow level's depth isn't the hybrid's own, since the model takes its mass and permittivity from the study in r²SCAN.", "The remaining notes are on the crystal's structure and ground state.", "The gap in r²SCAN is typically 20 to 30% too narrow, by our tests."], "caution": "Some of these results are doubtful; see the notes after them.", "values": {"host_band_gap_eV": 1.56, "stable_charges": [1, 0], "transition_levels": [{"charges": "+1/0", "above_valence_band_eV": 1.54, "below_conduction_band_eV": 0.02, "kind": "shallow donor"}]}, "structure": {"cell": {"a": 11.985, "b": 4.072, "c": 13.081}, "sites": [["Ca", "4c", 0.0716, 0.25, 0.1043], ["Ca", "4c", 0.2732, 0.25, 0.2902], ["Ca", "4c", 0.3548, 0.25, 0.001], ["Al", "4c", 0.0568, 0.25, 0.7027], ["P", "4c", 0.0414, 0.25, 0.3506], ["P", "4c", 0.0976, 0.25, 0.8822], ["P", "4c", 0.24, 0.25, 0.6271]], "relaxed_in": "r²SCAN", "starting_structure": "a calculated one from the Alexandria database"}, "ground_state": {"method": "r²SCAN", "program": "our DFT code", "energy_above_hull_meV_per_atom": 0, "magnetic_order": "none"}, "notes_on_the_results": {"notes": ["VASP then ran HSE06 on two of the defect's structures and on the perfect cell, with the atoms held. Those are the states that were stable in r²SCAN or might become so, and the hybrid hasn't tested any other charge. The valence-band top is the perfect cell's highest level, moved by r²SCAN's step from its k-point to the true top, and the gap of 1.6 eV is HSE06's by our DFT code.", "As the Fermi level rises through the gap, the defect's charge goes from +1 to 0. (+1/0) is shallow: no deeper state of its electron was found, and a hydrogen-like model with a calculated band mass of 0.39 free-electron masses binds it by roughly 0.021 eV. No negative state was found to be stable in the gap.", "Counting from the valence-band top, the study from r²SCAN's energies, in the same gap, has (+1/0) shallow, about 0.021 eV from the conduction-band bottom by a hydrogen-like model.", "At a charge of +1, it has 6 P at 2.87 to 3.24 Å and 1 Ca at 3.50 Å, where Ca had 6 P at 2.88 to 3.24 Å and 1 Ca at 3.43 Å.", "In HSE06 some of the charge is in a band at a charge of 0, so that state is left out.", "The 4f electrons of Nd are held in the core, so any band edge, level or trapping that they would bring is left out. At a charge of −1 the extra electrons spread widely from each of the search's usual starting structures that settled in PBEsol, whose conduction band lies too low. So four distorted starting structures were relaxed again at a k-point where that band lies 0.50 eV higher. None gave a settled structure with those electrons localised in the gap. A DX centre isn't ruled out.", "These further numbers aren't settled. A state at a charge of 0 isn't counted, since some of the charge is in a band. If it is counted, then by HSE06's own states, at +1 and 0, (+1/0) lies 0.18 eV inside the conduction band. The energy of so spread an electron depends on the cell. At its one k-point, the perfect crystal's lowest empty level lies 0.44 eV above the conduction-band bottom, and the electron gains up to 0.07 eV by exchange with itself.", "The remaining notes are on the crystal's structure and ground state.", "Learned potentials relaxed some other structures of this formula and put them higher, and DFT didn't calculate them, so one may still be lower."]}, "run_times": {"this_property": ["Our DFT code, r²SCAN single point (28 atoms, 20 k-points): 18 s on 4 vCPUs (AMD EPYC).", "Our DFT code, HSE06 single point (28 atoms, 24 k-points): 2.5 min on 32 vCPUs (AMD EPYC).", "Our DFT code, r²SCAN single point with band energies (28 atoms, 32 k-points, bands at 4 k-points): 25 s on 4 vCPUs (AMD EPYC).", "Our DFT code, r²SCAN DFPT Γ-point phonons, permittivity and Born charges with their ground state (28 atoms, 40 k-points, further k-points of its own for the field's response): 2.8 min on 16 vCPUs (AMD EPYC).", "pydefect, finite-size charge corrections, 12 runs: 2 to 3 s each on 4 vCPUs (AMD EPYC), summing to 32 s.", "Its runs, timed or not, include those on the perfect crystal, and the semilocal search for the defect's structures."]}}